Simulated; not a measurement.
{"formula": "SrAlGeH", "space_group": "P3m1", "property": "piezoelectric response", "method": {"name": "r²SCAN, from the Berry phases and stresses of strained cells, the Born charges and the vibrations at Γ, at 0 K", "program": "dft", "known_error": "In our tests of r²SCAN on three crystals like wurtzite, d₃₃ was 2 to 20% from the measured one, and a soft crystal's coefficients, or those whose electrons' and atoms' parts largely cancel, can be much further off."}, "notes": ["The H nuclei's zero-point motion is left out, and can change the response greatly where a hydrogen bond is short or a group of atoms turns easily.", "The coefficients are the independent ones of one domain, in Voigt's notation, with x along a and y in the plane of a and b. e is for a held strain, and d for a free crystal. Both change sign in the inverted crystal."], "caution": "Some of these results are doubtful; see the notes after them.", "values": {"largest_longitudinal_e_C_per_m2": 0.6, "largest_longitudinal_d_pC_per_N": 8.4, "largest_shear_d_pC_per_N": 7.9, "size_of_hydrostatic_d_pC_per_N": 8.2, "largest_longitudinal_g_mV_m_per_N": 52.8, "largest_thickness_coupling_k2_percent": 3.1, "largest_shear_thickness_coupling_k2_percent": 2.0, "largest_clamped_film_e31f_C_per_m2": 0.37, "largest_harvesting_figure_GPa": 0.88, "e_C_per_m2": {"e15": 0.04, "e22": 0.26, "e31": -0.16, "e33": -0.6}, "d_pC_per_N": {"d15": -0.8, "d22": 2.5, "d31": 0.1, "d33": -8.4}, "elastic_constants_GPa": {"C11": 144, "C12": 36.2, "C13": 20.7, "C33": 71.9, "C44": 42.0, "C14": -15.1}}, "structure": {"cell": {"a": 4.24, "c": 4.99}, "sites": [["Sr", "1a", 0, 0, 0], ["Al", "1b", "1/3", "2/3", 0.4578], ["Ge", "1c", "2/3", "1/3", 0.5601], ["H", "1b", "1/3", "2/3", 0.1111]], "relaxed_in": "r²SCAN", "starting_structure": "a calculated one from the Materials Project"}, "ground_state": {"method": "r²SCAN", "program": "dft", "energy_above_hull_meV_per_atom": 0, "magnetic_order": "none"}, "notes_on_the_results": {"notes": ["The longitudinal e is largest in size along c, at −0.60 C/m². Of that, +0.20 comes from the electrons with the atoms held, and −0.80 from the atoms' shifts, to which the vibration at 1303 cm⁻¹ (98% H, by kinetic energy) gives −0.46.", "A plate's most nearly longitudinal thickness vibration has a coupling k² of up to 3.1%, with the plate's normal along c. Along it, the static permittivity with the cell held is 17.4, and the stiffness against stretching is 72 GPa. A shear thickness vibration's k² is up to 2.0%, with the normal along (x, y, z) = (0.00, 0.49, 0.87). Its motion is along (x, y, z) = (0.00, −0.63, 0.78), with an e of 0.36 C/m² in size and a stiffness at zero field of 40.8 GPa. The static permittivity along that normal is 17.5.", "In a film that its substrate holds in the plane, the transverse coefficient e₃₁,f, which is the charge on its faces for a stretch in the plane, is up to 0.37 C/m² in size, with the film's normal along (x, y, z) = (0.00, −0.64, 0.77). With that normal, e₃₁,f is −0.37 C/m² for a stretch along (x, y, z) = (0.00, 0.77, 0.64), against +0.20 for one across that. Of the −0.37, +0.07 comes from the electrons with the atoms held, and −0.44 from the atoms' shifts. The harvesting figure e₃₁,f²/ε is up to 0.88 GPa, with the normal along (x, y, z) = (0.00, −0.64, 0.77), where the film's relative permittivity is 17.7.", "In size, the largest longitudinal d is 8.4 pC/N, along c. The largest voltage coefficient g of a plate with electrodes on its faces, which is d over the free crystal's permittivity, both along its normal, is 52.8 mV m/N, along c. The largest shear coefficient of any cut is 7.9 pC/N in size, with the field along (x, y, z) = (0.00, 0.65, 0.76), and the shear in a plane that contains the field. The hydrostatic coefficient, which is the polarisation that an equal pressure on all sides gives, is 8.2 pC/N in size. For a field along the polar axis, in whichever sense gives the larger result, the least of the three principal strain coefficients is −0.1 pC/N. That is no further from zero than its error of 0.8 pC/N, so its sign isn't settled.", "The remaining notes are on the crystal's structure and ground state.", "At its size, the gap in r²SCAN is typically 20 to 40% too narrow, by our tests, and can be under half the real one."]}, "run_times": {"this_property": ["r²SCAN DFPT Γ-point phonons, permittivity and Born charges with their ground state (4 atoms, 243 k-points, 10×10×10 k-mesh for the density and further k-points of its own for the field's response): 51 s on 4 vCPUs (AMD EPYC).", "r²SCAN single point with Berry-phase polarisation, 5 runs (4 atoms, 448 k-points): 8 to 18 s each on 4 vCPUs (AMD EPYC), summing to 69 s.", "Together these used 8.0 vCPU-minutes."]}}